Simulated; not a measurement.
{"formula": "Cu2InGaS4", "space_group": "I-4", "property": "surface energy and band edges", "of": {"face": "(1 0 1)", "terminations": ["S, with In at 0.64 Å, S at 1.29 Å and Ga at 1.85 Å beneath it as cut", "Cu, with S at 0.71 Å beneath it as cut"]}, "method": {"name": "r²SCAN on a slab, with HSE06 for the band edges that are marked so", "program": "dft", "known_error": "In our tests on ten faces, ionisation energies were on average 0.4 eV off in HSE06 and 0.8 in r²SCAN, and up to 1.1 and 1.7 too low (MgO), and seven faces' affinities 0.3 and 0.4 eV off on average, and up to 0.9 and 1.2; the surface energy is untested."}, "notes": ["The cut breaks 9.1 Cu–S (2.30 to 2.32 Å) and 3.0 In–S (2.48 Å) bonds per nm², for the two new faces together.", "The slab's two sides differ, so its energy and stress are their means, and any pair of numbers is in the order of the terminations.", "The slab is bare and stoichiometric. A learned potential (PET-OMat) chose its cut and starting positions, from which r²SCAN relaxed it, with its middle held. A reconstruction may have been missed.", "The remaining notes are on the crystal's structure and ground state.", "r²SCAN puts Cu's and Ag's filled d levels too high, so such a compound's gap is typically 0.6 to 1.1 eV too narrow, and can close."], "caution": "Some of these results are doubtful; see the notes after them.", "values": {"mean_surface_energy_J_per_m2": 0.55, "ionisation_energy_eV": [5.31, 5.23], "electron_affinity_eV": [4.51, 4.43], "ionisation_energy_hse06_eV": [5.92, 5.88], "electron_affinity_hse06_eV": [4.25, 4.21], "mean_tensile_surface_stress_averaged_over_directions_N_per_m": -0.1, "outer_atoms_move_out_from_slab_middle_A": [{"S": 0.03}, {"Cu": -0.89}]}, "structure": {"cell": {"a": 5.416, "c": 10.839}, "sites": [["Cu", "2a", 0, 0, 0], ["Cu", "2c", 0, 0.5, 0.25], ["In", "2b", 0, 0, 0.5], ["Ga", "2d", 0, 0.5, 0.75], ["S", "8g", 0.2342, 0.2363, 0.8685]], "relaxed_in": "r²SCAN", "starting_structure": "a calculated one from the Open Quantum Materials Database", "slab": {"atoms": 40, "thickness_A": 24.2, "surface_cell": {"a": 5.42, "b": 6.64, "gamma": 114.1}}}, "ground_state": {"method": "r²SCAN", "program": "dft", "energy_above_hull_meV_per_atom": 4, "magnetic_order": "none"}, "notes_on_the_results": {"notes": ["Relaxing moves Cu atoms by up to 1.0 Å, so the values are of a face that has rearranged, and may no longer end as it was cut.", "Another cut of this face gives 0.53 J/m², as the mean of its two sides."]}, "run_times": {"this_property": ["The learned potential PET-OMat, first guess at the structure, which DFT may not use (8 atoms): 9 s on 4 vCPUs (AMD EPYC).", "The learned potential PET-OMat, screening and relaxations of candidate slabs, 4 runs (at most 128 atoms): from 41 s (1 face) to 8.4 min (14 faces) on 16 vCPUs (AMD EPYC), summing to 12 min.", "r²SCAN single point, 18 runs: from 20 s (24 atoms, 30 k-points, cell with vacuum) to 4.4 min (48 atoms, 72 k-points, cell with vacuum) on 16 vCPUs (AMD EPYC), summing to 22 min.", "r²SCAN single point, 7 runs: from 17 s (8 atoms, 225 k-points) to 33 s (24 atoms, 9 k-points, cell with vacuum) on 4 vCPUs (AMD EPYC), summing to 3.1 min.", "r²SCAN relaxation in a fixed cell, 8 runs (cell with vacuum): from 33 s (24 atoms, 20 k-points, 5 steps) to 90 s (72 atoms, 10 k-points, 5 steps) on 16 vCPUs (AMD EPYC), summing to 7.0 min.", "r²SCAN single point with band energies, 4 runs (cell with vacuum): from 66 s (40 atoms, 25 k-points, bands at 20 k-points) to 3.3 min (72 atoms, 12 k-points, bands at 22 k-points) on 16 vCPUs (AMD EPYC), summing to 7.1 min.", "r²SCAN single point with band energies, 2 runs (8 atoms, bands at 1 k-point): 9 s (5×5×5 k-mesh) and 12 s (128 k-points) on 4 vCPUs (AMD EPYC).", "HSE06 single point (8 atoms, 5×5×5 k-mesh): 19 s on 16 vCPUs (AMD EPYC).", "HSE06 single point, 4 runs (cell with vacuum): from 7.3 min (24 atoms, 9 k-points) to 39 min (48 atoms, 6 k-points) on 16 vCPUs (AMD EPYC), summing to 64 min.", "Together these used 30 vCPU-hours.", "These runs were for 5 cuts of its faces together."]}}